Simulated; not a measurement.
{"formula": "Co6OF11", "space_group": "C2", "property": "band gap", "method": {"name": "HSE06, without phonons or spin–orbit coupling", "program": "dft", "known_error": "In our tests on 44 magnetic insulators of 3d metals, HSE06 missed the measured gap, mostly an edge of absorption, by 0.7 eV on average, and was usually too wide."}, "notes": ["Whether the gap is direct is left open, since the calculated cell is nearly 3 copies of a smaller one, whose bands it folds together.", "Excitations within a partly filled d shell can absorb light far below this gap.", "The remaining notes are on the crystal's structure and ground state.", "r²SCAN+U can choose the wrong magnetic order, or give one to a crystal that really has none."], "structure": {"cell": {"a": 9.189, "b": 6.522, "c": 7.373, "beta": 111.03}, "sites": [["Co", "2a", 0, 0, 0], ["Co", "2b", 0, 0.0383, 0.5], ["Co", "4c", 0.16, 0.5376, 0.1611], ["Co", "4c", 0.168, 0.5374, 0.6672], ["O", "2a", 0, 0.7325, 0], ["F", "2a", 0, 0.3134, 0], ["F", "4c", 0.0637, 0.5338, 0.3691], ["F", "4c", 0.0968, 0.037, 0.2927], ["F", "4c", 0.1704, 0.2322, 0.6647], ["F", "4c", 0.1703, 0.8429, 0.6672], ["F", "4c", 0.2284, 0.0326, 0.0335]], "relaxed_in": "r²SCAN+U (U = 2.3 eV on Co)", "starting_structure": "a calculated one from the Materials Project"}, "values": {"band_gap_eV": 2.62, "gap_type": null, "least_direct_gap_eV": null, "sizes_of_the_largest_moments_within_atomic_spheres_μB": {"Co": 2.89, "O": 0.34}}, "ground_state": {"method": "r²SCAN+U", "program": "dft", "energy_above_hull_meV_per_atom": 23, "band_gap_eV": 1.54, "magnetic_order": "ferrimagnetic", "kind_of_order_is_decided_in_this_method": false}, "run_times": {"this_property": ["HSE06 single point with band energies (18 atoms, 45 k-points, bands at 6 k-points, spin-polarised): 3.5 min on 16 vCPUs (Intel Xeon)."]}}